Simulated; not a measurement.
{"formula": "Mn0.75Hf0.25CoGe", "space_group": "Pnma", "property": "random alloy", "of": {"alloy": "Mn1-xHfxCoGe", "x": 0.25}, "method": {"name": "r²SCAN on a special quasirandom cell of 60 atoms, at 0 K and without the entropy of mixing", "program": "The DFT code, and icet 4.0 for the arrangement", "known_error": "We have no test on such alloys, and in our tests on eight alloys of two metals, the mixing energy missed the measured or fitted one by 17 meV per atom on average, and by 48 in Cu–Au."}, "notes": ["The cell's spins were started in the ferromagnetic order that was found for MnCoGe, but any on Hf as they lie in HfCoGe. No other start was tried, so a lower state may exist, and a real alloy's spins may be disordered. The mixing energy is taken from each end member's own lowest state, which for HfCoGe is ferromagnetic.", "In our tests on metals, r²SCAN made strong magnets' moments 14% too large on average, and gave moments to many that have no magnetic order, which can also shift a mixing energy.", "r²SCAN puts the magnetic metals Cr, Fe and Co too low in energy beside many of their compounds, so one that has been made can seem unstable, most of all where that element is among its competing phases. In our tests, the formation energies of CoSb, Co₂P, Zr₂Co, HfCo₂, FeGe, FeSi and Cr₃Si lay about 0.1 to 0.2 eV per atom above measured ones, but those of Pt's alloys with Cr or Fe (CrPt₃, FePt, FePt₃ and Fe₃Pt) lay about as far below."], "caution": "Some of these results are doubtful; see the notes after them.", "structure": {"cell": {"a": 6.104, "b": 3.922, "c": 6.866}, "sites": [[{"Mn": 0.75, "Hf": 0.25}, "4c", 0.0034, 0.25, 0.1963], ["Co", "4c", 0.1584, 0.25, 0.5572], ["Ge", "4c", 0.2772, 0.25, 0.8849]], "relaxed_in": "r²SCAN", "starting_structure": "one between the relaxed MnCoGe and HfCoGe, both begun in the structure of MnCoGe, which is a calculated one from the Materials Project"}, "values": {"mixing_energy_meV_per_atom": 20.3, "interaction_parameter_eV_per_shared_site": 0.325, "formation_energy_eV_per_atom": -0.303, "net_spin_moment_μB_per_atom": 1.09, "mean_sizes_of_spin_moments_in_atomic_spheres_μB": {"Hf": 0.11, "Mn": 3.66, "Co": 0.75, "Ge": 0.06}, "density_g_per_cm3": 8.78, "volume_Å3_per_atom": 13.7, "volume_above_vegards_law_percent": 1.5}, "ground_state": {"method": "r²SCAN", "program": "dft", "energy_above_hull_meV_per_atom": 36}, "notes_on_the_results": {"notes": ["Those differ slightly, which adds to the error of any difference between the runs, and can by itself fail a check.", "Among measured and predicted phases the hull is of Co2MnGe (Fm-3m), HfMnGe (P-62m) and Ge, and lies 16 meV per atom below the end members in this structure, from which the mixing energy is taken.", "The mixing energy takes the end members on the cell's own k-points, and would be 20.2 meV per atom with them on their usual meshes. In our tests on small cells of metals, the k-points left errors of up to 4 meV per atom in the mixing energy.", "The structure is the supercell's average, in MnCoGe's symmetry, and the atoms lie up to 0.18 Å from its sites. A learned potential took the relaxation's first steps, and DFT finished it.", "The formation energy is relative to hcp Hf, antiferromagnetic δ-Mn (lower in r²SCAN than its usual form), ferromagnetic fcc Co (lower in r²SCAN than its usual form) and diamond Ge."]}, "run_times": {"this_property": ["r²SCAN single point, 14 runs (spin-polarised): from 12 s (12 atoms, 60 k-points) to 1.9 min (24 atoms, 288 k-points) on 4 vCPUs, summing to 12 min.", "r²SCAN relaxation, 2 runs (12 atoms, 240 k-points, spin-polarised): 68 s (8 steps) and 1.8 min (6 steps) on 4 vCPUs (Intel Xeon).", "r²SCAN relaxation, 2 runs (24 atoms, 120 k-points, spin-polarised, 7 steps): 5 s each on one H100 GPU.", "r²SCAN single point, 5 runs (spin-polarised, light settings): from 1.7 min (12 atoms, 280 k-points) to 5.8 min (24 atoms, 160 k-points) on 4 vCPUs, summing to 15 min.", "r²SCAN single point, 3 runs (spin-polarised, light settings): from 71 s (12 atoms, 280 k-points) to 3.3 min (24 atoms, 160 k-points) on 16 vCPUs, summing to 5.7 min.", "r²SCAN single point, with its SCF unconverged (12 atoms, 280 k-points, spin-polarised, light settings): 3.5 min on 4 vCPUs (AMD EPYC 9R45).", "r²SCAN single point with band energies, 2 runs (12 atoms, 540 k-points, spin-polarised): 18 s (bands at 7 k-points) and 26 s (bands at 256 k-points) on 16 vCPUs (AMD EPYC).", "r²SCAN single point with band energies (12 atoms, 540 k-points, bands at 9 k-points, spin-polarised): 36 s on 4 vCPUs (AMD EPYC 9R45).", "The learned potential PET-OMat, first guess at the structure, which DFT may not use (12 atoms): 11 s on 4 vCPUs (AMD EPYC).", "r²SCAN single point, 2 runs (12 atoms): 24 s (240 k-points, light settings) and 26 s (54 k-points, spin-polarised) on 4 vCPUs (Intel Xeon).", "r²SCAN single point, 21 runs (spin-polarised): from 9 s (12 atoms, 270 k-points, light settings) to 16 min (60 atoms, 120 k-points) on 16 vCPUs, summing to 29 min.", "r²SCAN relaxation, 3 runs (spin-polarised): from 21 s (12 atoms, 224 k-points, 7 steps) to 29 min (60 atoms, 48 k-points, 6 steps) on 16 vCPUs, summing to 30 min.", "r²SCAN single point with band energies (12 atoms, 540 k-points, bands at 224 k-points, spin-polarised): 38 s on 16 vCPUs (Intel Xeon).", "The learned potential PET-OMat, relaxations of the shaken end members, with the choice of their supercell (60 atoms): 19 s on 4 vCPUs (AMD EPYC).", "icet and the learned potential PET-OMat, search for a special quasirandom structure, and its relaxation to start DFT from (60 atoms): 25 s on 4 vCPUs (AMD EPYC).", "Together these used 20 vCPU-hours and 10 s of an H100.", "Its runs, timed or not, include those on its pure end members."]}}